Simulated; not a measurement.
{"property": "capture of carriers at a defect's level", "host": "α-Al₂O₃", "formula": "Al2O3", "space_group": "R-3c", "defect": "F on a site of O next to a vacancy of O", "symbol": "F_O–v_O", "level": "(+2/+1)", "series": ["Capture at the levels of F_O–v_O in α-Al₂O₃", "Capture at the (+2/+1) level of F_O in α-Al₂O₃, alone and with a neighbouring defect", "Capture at the (+2/+1) level of v_O in α-Al₂O₃, alone and with a neighbouring defect"], "method": "Every value is calculated by DFT, and not measured, in our plane-wave PAW DFT code. Each is under its method's name: the screened hybrid HSE06; DD-r²SCAN, which is r²SCAN with a share of 1/ε∞ = 0.322 of unscreened exact exchange; the middle-range hybrid HISS; or plain r²SCAN, whose gap is too narrow. The cell has 190 sites, on r²SCAN's lattice, with one mean-value k-point and smooth cutoffs centred on 510 eV (HSE06 and HISS) and 570 eV (DD-r²SCAN and r²SCAN). Each charge's start came from a search of many sites, shapes and spins in r²SCAN and HSE06, on an earlier build. HSE06 relaxed those starts. To find two states that a downhill path joins, one charge's structure is then given the other charge and relaxed. Each method relaxed both states at those spins, and followed each along the line through the minima, with closed shells kept unpolarised. Lower electronic states were searched for at both minima's structures, and not at the other points. The points take a looser SCF tolerance than the default, which moved a test's energy by under 0.2 meV. Where the carrier leaves its orbital on the defect, the difference of the two curves is extended as a straight line. Levels have Kumagai and Oba's correction (Phys. Rev. B 89, 195205), and count from that method's own band edges. The ions beyond the cell are added, as a second vibration that a point charge displaces, to the relaxation energies, Huang–Rhys factors, light, barriers and cross-sections. Cross-sections follow Alkauskas, Yan and Van de Walle (Phys. Rev. B 90, 075202), on each method's anharmonic curves. All take HSE06's electron–phonon coupling with the bands within 26 meV of the edge, uncorrected for the cell's charge, and a point charge's Sommerfeld factor at HSE06's harmonic mean mass. That analysis is by our own code. There is no spin–orbit coupling, dispersion term, vibrational entropy or narrowing of the gap by vibrations.", "lab_check": {"result": "This kind missed most of the marks that were set before it was compared with measurements. Only its levels passed. The figures are HSE06's, mostly for Si, Ge and GaN, and no gate oxide or silicon nitride was checked.", "levels": "Passed in HSE06 and DD-r²SCAN, and missed in the other two. 55 of 57 were found, and missed by 0.13 eV on average (10% of the gap), and by up to 0.67. DD-r²SCAN's missed by 0.13, HISS's by 0.18 and r²SCAN's by 0.28. Differences within a host missed by 0.14 eV, which is 90% of their mean size, though those over 0.2 eV had the right sign in 93% of pairs. The only three in oxides (Ga₂O₃ and ZnO) were all about 0.4 eV too shallow (34 to 71% of their depth). HSE06's gaps of GaN and AlN are 8% too narrow, and the other hybrids' 5 to 16% too wide. Oxides' gaps may be further off.", "relaxation_energies": "Missed. 20 were too large by 0.17 eV on average (53% of the measured mean), as an offset and not a factor, and the other hybrids' were larger still. In GaN about 0.07 eV of that comes from how the measured ones are defined. Changes within a host were good to 28%, and those over 0.1 eV had the right sign in 96% of pairs. Ten phonon energies were 37% too low, largely as they leave out the ions beyond the cell.", "light": "Missed. All 16 energies were too low, by 0.45 eV on average (17%; DD-r²SCAN's missed by 12% and HISS's by 11%) and by up to 1.3 in ZnO, though changes over 0.2 eV within a host all had the right sign. Ten widths in GaN were within 11% on average, but their order was unreliable.", "cross_sections": "Missed badly. 30 of 44 got a value. The 16 that release under three times their relaxation energy were off by a median factor of 10, and by up to 10⁵. The other 14 were off by a median factor of about 6,000, and by up to 10¹⁰ or more, nearly all too low, as were all 7 at attractive centres.", "barriers": "Missed. The cross-sections' own had a value for only 11, which missed by 0.02 eV on average, or as much as their size. Of the 16 classical barriers on the curves, 8 were under 0.1 eV, and the rest were 0.12 to 2.3 eV. So a high barrier or a small cross-section here doesn't show that the real capture is slow."}, "known_error": "A random sample, of 69 levels of 25 defects, was repeated in HSE06 in a cell about twice as large, at one k-point. In gaps over 2 eV the levels moved by 0.3% of the gap on average, the relaxation energies by 1.5% of their mean and the barriers by 5% of theirs. In narrower gaps those were 1.3%, 7% and 27%, the last mostly in a few cases. Cross-sections typically moved under twofold, but at worst by over 10⁵ (in Ge). By the later, fuller set of those repeats, about one in nine distances between the minima, and one in seven Huang–Rhys factors, moved by 10% or more. Searching 26 crossings in all coordinates changed their barriers by about 20% of their mean, and lowered 5 by over 0.1 eV. In a small cell, VASP's HSE06 repeated 172 sums of the two relaxation energies to 0.3% of their mean in the wider gaps, and to 0.5% in the narrower. In one more it ended in another electronic state, and was 55% higher. A barrier that rests on an extended curve is rough. Searching 61 defects again, with three times the random moves, found a lower state at 7 of their 183 stable charges (4%).", "definitions": "Q is the mass-weighted distance along the straight line from the higher charge's minimum (x = 0) to the lower's (x = 1). A charge's relaxation energy is its energy at the other's structure above its own minimum. Its phonon energy is from the cell's curvature along Q about that minimum, and its Huang–Rhys factor counts the phonons in its relaxation. A barrier on the curves is the least classical energy at which the two states meet, with the carrier at its band's edge. Tunnelling or a crossing off the line can make a real activation energy far lower, and a repulsive centre's field adds to it. Marcus's is (released − λ)²/4λ, for the mean relaxation energy λ, where the two are within twofold. A capture is inverted if it releases more than the final charge's relaxation energy. Light's energies are vertical ones, between the level and that band's edge. They're given where they lie in the gap and both charges keep the carrier on the defect, and don't show that it glows. A width is at half height, for a Gaussian. It takes one vibration along the line for all those in the cell, and so is narrower than they would give wherever soft and stiff ones both take part. A cross-section is for direct capture by many phonons alone, into one final structure, and is the coefficient over √(3kT/m), with the density-of-states mass. It leaves out capture through excited or hydrogen-like states, other vibrations, Auger capture and light, so a real one can be far larger. The carrier is taken to be in its band, though many oxides trap holes by themselves. A host's atom between the sites, with an empty site beside it, has sometimes just swung aside by about 1 Å, with its bonds whole. A small v is a vacancy.", "notes_with_values_in_HSE06_unless_they_name_another_method": ["Some of these results are doubtful; see the notes after them."], "band_gap_eV": {"HSE06": 8.11, "DD-r²SCAN": 10.15, "HISS": 9.45, "r²SCAN": 7.15}, "level_above_valence_band_eV": {"HSE06": 3.62, "DD-r²SCAN": 4.85, "HISS": 4.38, "r²SCAN": 2.88}, "distance_between_the_minima_u½Å": {"HSE06": 1.97, "DD-r²SCAN": 1.94, "HISS": 1.99, "r²SCAN": 1.92}, "longest_move_of_an_atom_Å": {"HSE06": 0.22, "DD-r²SCAN": 0.22, "HISS": 0.22, "r²SCAN": 0.22}, "part_of_each_relaxation_energy_from_ions_beyond_the_cell_eV": 0.39, "states": [{"charge": 2, "net_spin_μB": 1, "structure_in_HSE06": "One F lies on a 4-fold site of O, with 4 Al at 1.92 to 2.19 Å. A 4-fold site of O is empty, 2.87 Å from the F.", "relaxation_energy_eV": {"HSE06": 1.7, "DD-r²SCAN": 1.76, "HISS": 1.8, "r²SCAN": 1.64}, "phonon_energy_meV": {"HSE06": 54, "DD-r²SCAN": 56, "HISS": 55, "r²SCAN": 54}, "Huang_Rhys_factor": {"HSE06": 28.0, "DD-r²SCAN": 28.0, "HISS": 29.0, "r²SCAN": 27.0}}, {"charge": 1, "net_spin_μB": 0, "structure_in_HSE06": "One F lies on a 4-fold site of O, with 4 Al at 1.92 to 2.17 Å. A 4-fold site of O is empty, 2.89 Å from the F.", "relaxation_energy_eV": {"HSE06": 1.63, "DD-r²SCAN": 1.67, "HISS": 1.71, "r²SCAN": 1.59}, "phonon_energy_meV": {"HSE06": 53, "DD-r²SCAN": 54, "HISS": 54, "r²SCAN": 53}, "Huang_Rhys_factor": {"HSE06": 27.0, "DD-r²SCAN": 27.0, "HISS": 28.0, "r²SCAN": 26.0}}], "electron_capture": {"reaction": "F_O–v_O(+2) + e⁻ → F_O–v_O(+1)", "centre": "attractive", "energy_released_eV": {"HSE06": 4.5, "DD-r²SCAN": 5.3, "HISS": 5.06, "r²SCAN": 4.27}, "barrier_on_the_curves_eV": {"DD-r²SCAN": "over 2.5"}, "Marcus's_barrier_eV": {"HSE06": 1.21, "DD-r²SCAN": 1.87, "HISS": 1.56, "r²SCAN": 1.09}, "emitted_light_eV": {"HSE06": 2.87, "DD-r²SCAN": 3.63, "HISS": 3.36, "r²SCAN": 2.68}, "its_width_at_0_K_eV": {"HSE06": 0.75, "DD-r²SCAN": 0.77, "HISS": 0.77, "r²SCAN": 0.75}, "absorbed_light_that_frees_the_carrier_eV": {"HSE06": 6.19, "DD-r²SCAN": 7.05, "HISS": 6.86, "r²SCAN": 5.91}, "doubts_on_the_cross_section": "An attractive centre often captures much faster through its hydrogen-like states.", "direct_multiphonon_cross_section_at_300_K_cm²": {"HSE06": 7.3e-23, "DD-r²SCAN": "under 1e-24", "HISS": "under 1e-24", "r²SCAN": 7.4e-22}, "in_HSE06": {"coupling_eV_per_u½Å": 0.15, "coupling_taken_at": "F_O–v_O(+1)", "Sommerfeld_factor_at_300_K": 20.0, "coefficient_at_300_K_cm³_per_s": 1.4e-15, "cross_section_cm²": {"150 K": 3e-23, "450 K": 4.9e-22}, "its_activation_energy_near_300_K_eV": 0.09}}, "hole_capture": {"reaction": "F_O–v_O(+1) + h⁺ → F_O–v_O(+2)", "centre": "repulsive", "energy_released_eV": {"HSE06": 3.62, "DD-r²SCAN": 4.85, "HISS": 4.38, "r²SCAN": 2.88}, "Marcus's_barrier_eV": {"HSE06": 0.58, "DD-r²SCAN": 1.44, "HISS": 0.99, "r²SCAN": 0.25}, "emitted_light_eV": {"HSE06": 1.92, "DD-r²SCAN": 3.1, "HISS": 2.59, "r²SCAN": 1.24}, "its_width_at_0_K_eV": {"HSE06": 0.78, "DD-r²SCAN": 0.81, "HISS": 0.81, "r²SCAN": 0.77}, "absorbed_light_that_frees_the_carrier_eV": {"HSE06": 5.24, "DD-r²SCAN": 6.52, "HISS": 6.09, "r²SCAN": 4.47}, "doubts_on_the_cross_section": "The coupling along the line is very weak, as it is where symmetry forbids it, so other vibrations, or a band just past the edge, may carry the capture.", "direct_multiphonon_cross_section_at_300_K_cm²": {"HSE06": "under 1e-24", "DD-r²SCAN": "under 1e-24", "HISS": "under 1e-24", "r²SCAN": 2.2e-23}, "in_HSE06": {"coupling_eV_per_u½Å": 0.0005, "coupling_taken_at": "F_O–v_O(+2)", "Sommerfeld_factor_at_300_K": 0.0013}}, "agreement_between_methods": {"the_level_lies": {"in the gap's lower half": "HSE06, DD-r²SCAN, HISS and r²SCAN"}, "the_lower_barrier_on_the_curves_is": {"the hole's": "HSE06, DD-r²SCAN, HISS and r²SCAN"}, "the_electron's_capture_is": {"inverted": "HSE06, DD-r²SCAN, HISS and r²SCAN"}, "the_hole's_capture_is": {"inverted": "HSE06, DD-r²SCAN, HISS and r²SCAN"}, "range_of_λ_among_the_hybrids_as_percent_of_its_mean": 5}, "atoms_in_HSE06": {"orbital_that_takes_the_carrier": "By Löwdin's projections at x = 0.5 and one k-point, which can make like atoms differ, it has 25% on Al1 (mostly p), 20% on Al3 (mostly p), 10% on Al5 (mostly p) and 10% on Al4 (mostly p), and 2% on the half of the atoms that is furthest from the defect.", "bonds_and_near_distances_that_change_most_Å_from_+2_to_+1": ["Al1–Al3 3.468 → 3.070", "Al4–Al1 3.679 → 3.394", "Al5–Al3 3.727 → 3.460", "O3–Al3 1.871 → 2.051", "Al1–O2 1.860 → 2.037", "Al1–F1 1.924 → 1.985", "Al1–O1 1.909 → 1.964", "Al8–O1 2.054 → 2.003", "Al8–O2 2.008 → 1.959"], "shortest_distances_between_a_vacancy's_neighbours_Å": ["Al–Al 2.79 → 2.69 (2.65 in the perfect crystal)", "Al–Al 2.85 → 2.67 (2.79 in the perfect crystal)", "Al–Al 2.95 → 2.76 (2.79 in the perfect crystal)", "Al–Al 3.47 → 3.07 (3.22 in the perfect crystal)", "Al–Al 3.68 → 3.39 (3.50 in the perfect crystal)", "Al–Al 3.73 → 3.46 (3.50 in the perfect crystal)"], "columns": "atom | place at x = 0, in Å from the defect's middle | move to x = 1, in Å | moments at x = 0 and 1, in μB | Bader charges likewise", "nearest_atoms": ["F1 | 1.25 -0.69 0.00 | 0.03 0.01 -0.01 | 0.01 0.00 | -0.95 -0.96", "Al2 | 2.09 -2.18 -0.93 | 0.00 0.01 0.00 | 0.00 0.00 | 2.59 2.59", "Al3 | -0.27 2.14 -0.92 | -0.10 -0.16 0.12 | 0.18 0.00 | 2.40 2.10", "Al4 | -2.80 0.69 -1.40 | 0.06 -0.01 0.06 | 0.10 0.00 | 2.55 2.54", "Al5 | -2.82 0.70 1.39 | 0.05 0.01 -0.05 | 0.11 0.00 | 2.54 2.54", "Al6 | 2.09 0.77 1.39 | -0.01 0.00 0.00 | 0.01 0.00 | 2.59 2.59", "Al7 | 2.11 0.75 -1.41 | -0.01 0.01 0.01 | 0.01 0.00 | 2.59 2.59", "O1 | 0.39 0.56 2.10 | 0.01 0.02 0.03 | 0.03 0.00 | -1.73 -1.73", "O2 | 0.38 -1.96 2.17 | 0.00 0.04 -0.03 | 0.00 0.00 | -1.72 -1.72", "O3 | 0.41 3.33 -2.18 | 0.00 -0.04 0.02 | 0.00 0.00 | -1.73 -1.72", "Al8 | -0.33 -0.69 3.56 | 0.00 0.00 -0.06 | 0.00 0.00 | 2.59 2.59"]}, "curves_in_HSE06": {"columns": "x | Q in u½Å | the cell's energy in eV above its own minimum, of F_O–v_O(+2) | of F_O–v_O(+1). Brackets mark a point that the curve leaves out, as one charge's electrons are changing their state there or before it, and a dash one that wasn't obtained.", "points": ["-1.33 | -2.63 | 2.618 | (6.427)", "-1.00 | -1.96 | 1.413 | 4.756", "-0.66 | -1.30 | 0.608 | 3.334", "-0.33 | -0.64 | 0.145 | 2.143", "0.00 | 0.00 | 0.000 | 1.231", "0.25 | 0.49 | 0.083 | 0.698", "0.50 | 0.98 | 0.330 | 0.313", "1.00 | 1.97 | 1.302 | 0.000", "1.33 | 2.62 | 2.299 | 0.146", "1.67 | 3.29 | 3.595 | 0.609", "2.01 | 3.96 | (5.128) | 1.411", "2.36 | 4.65 | (6.563) | 2.616"]}, "host_crystal": {"primitive_cell_Å": ["-4.7596 0.0000 0.0000", "2.3798 -4.1219 0.0000", "-2.3798 1.3740 4.3321"], "supercell_matrix": [[-2, -3, -1], [0, 2, -1], [3, 0, -1]], "nearest_image_Å": 12.7, "means_over_directions_in_r²SCAN": {"optical_permittivity": 3.1, "static_permittivity": 10.1, "mean_longitudinal_optical_phonon_meV": 108}, "masses_of_one_band_and_valley_in_HSE06": {"electron": {"density_of_states": 0.38, "harmonic_mean": 0.38}, "hole": {"density_of_states": 2.1, "harmonic_mean": 0.9}}}, "notes_on_the_results": {"notes_with_values_in_HSE06_unless_they_name_another_method": ["In the search for starts this pair at +2 lay above its separated parts at every Fermi level, so there it isn't bound, and would last only while they can't move."]}, "run_times": ["HSE06 relaxation and search for lower electronic states in our DFT code, 3 runs (189 atoms): 17 to 23 s each on one H100.", "HSE06 in our DFT code: both charges' relaxations, the points of both curves, and the searches for lower electronic states (189 atoms): 143 s on one H100.", "HSE06 relaxation of the perfect supercell, and band edges in the primitive cell, in our DFT code (190 atoms): 22 s on one H200.", "HSE06 electron–phonon couplings with the band edges in our DFT code (189 atoms): 101 s on one H100.", "DD-r²SCAN in our DFT code: both charges' relaxations, the points of both curves, and the searches for lower electronic states (189 atoms): 200 s on one H100.", "DD-r²SCAN relaxation of the perfect supercell, and band edges in the primitive cell, in our DFT code (190 atoms): 15 s on one H100.", "HISS in our DFT code: both charges' relaxations, the points of both curves, and the searches for lower electronic states (189 atoms): 187 s on one H100.", "HISS relaxation of the perfect supercell, and band edges in the primitive cell, in our DFT code (190 atoms): 28 s on one H200.", "r²SCAN in our DFT code: both charges' relaxations, the points of both curves, and the searches for lower electronic states (189 atoms): 663 s on 32 vCPUs (AMD EPYC 9755).", "r²SCAN relaxation of the perfect supercell, and band edges in the primitive cell, in our DFT code (190 atoms): 20 s on 32 vCPUs (Intel Xeon)."]}